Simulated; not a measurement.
{"formula": "TlAsTe2", "space_group": "R3m", "property": "Bader charges", "method": {"name": "r²SCAN+rVV10, with Bader's analysis of the density", "program": "our DFT code", "known_error": "In our tests on over 100 crystals, our DFT code's and VASP's mean charges of an element differed by 0.01 e in the median, and by about 0.3 e at most, in perchlorates, where our DFT code's match a calculation with all the electrons."}, "notes": ["Sites are numbered by element in the order of the structure's list, and are given only where an element's atoms differ by 0.05 e or more.", "A Bader charge is not an oxidation state: in a salt it's usually smaller, and in an alloy it also counts how the atoms share the space.", "Our own script averages the atoms' charges, and gives any maximum of the density on a bond between two like atoms of a non-metal or metalloid to those atoms.", "The values leave out spin–orbit coupling.", "The remaining notes are on the crystal's structure and ground state.", "With spin–orbit coupling a gap in r²SCAN+rVV10 is usually too narrow, so it needn't be nearer the real one than the gap without."], "caution": "The crystal's structure or ground state is in some doubt; see the notes after the results.", "structure": {"cell": {"a": 4.17, "c": 24.237}, "sites": [["Tl", "3a", 0, 0, 0], ["As", "3a", 0, 0, 0.1698], ["Te", "3a", 0, 0, 0.5715], ["Te", "3a", 0, 0, 0.7708]], "relaxed_in": "r²SCAN+rVV10", "starting_structure": "a calculated one from the Alexandria database"}, "values": {"mean_charges_e": {"Tl": 0.41, "As": 0.27, "Te": -0.34}, "charges_of_unlike_sites_e": {"Te1": -0.37, "Te2": -0.31}, "mean_basin_volumes_Å3": {"Tl": 31.6, "As": 20.2, "Te": 34.9}}, "ground_state": {"method": "r²SCAN+rVV10", "program": "our DFT code", "energy_above_hull_meV_per_atom": 23, "magnetic_order": "none"}, "notes_on_the_results": {"notes": ["The remaining notes are on the crystal's structure and ground state.", "Another structure of this formula, one built by analogy with a form of TlSbTe₂, in space group R-3m, lies 6 meV per atom below the crystal.", "In r²SCAN+rVV10, a gap as narrow as this crystal's is often half the real one, or less."]}, "run_times": {"this_property": ["Our DFT code, r²SCAN+rVV10 single point with Bader charges (4 atoms, 392 k-points): 21 s on 4 vCPUs (Intel Xeon)."]}}